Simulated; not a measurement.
{"formula": "Ca2Si", "space_group": "Pnma", "property": "point defect", "of": {"defect": "Na on Ca's site", "site": ["Ca", "4c", 0.0194, 0.25, 0.1776]}, "method": {"name": "HSE06 supercell at one k-point, with the atoms held where r²SCAN left them after a search in PBEsol, and corrected for its size", "program": "VASP 6.6.1, with our DFT code for the band gap and the permittivities, and pydefect 0.10.1 for the correction", "known_error": "Only two deep acceptors' levels were checked, which were 0.06 and 0.13 eV deeper than measured."}, "notes": ["Only the nearest neighbours are listed, so longer bonds may be left out.", "A shallow level's depth isn't the hybrid's own, since the model takes its mass and permittivity from the study in r²SCAN."], "caution": "Some of these results are doubtful; see the notes after them.", "structure": {"cell": {"a": 7.619, "b": 4.815, "c": 9.007}, "sites": [["Ca", "4c", 0.0194, 0.25, 0.1776], ["Ca", "4c", 0.1537, 0.25, 0.5751], ["Si", "4c", 0.2534, 0.25, 0.8958]], "relaxed_in": "r²SCAN", "starting_structure": "a calculated one from the Materials Project"}, "values": {"host_band_gap_eV": 0.71, "stable_charges": [0, -1], "transition_levels": [{"charges": "0/-1", "above_valence_band_eV": 0.01, "below_conduction_band_eV": 0.7, "kind": "shallow acceptor"}]}, "ground_state": {"method": "r²SCAN", "program": "our DFT code", "energy_above_hull_meV_per_atom": 0, "magnetic_order": "none"}, "notes_on_the_results": {"notes": ["Charges from +1 to −1 were calculated, in a supercell of 48 atoms whose images lie 11.8 Å apart. There, at one mean-value k-point, away from Γ, VASP relaxed seven defect structures with PBEsol, and then, with r²SCAN, the best at each charge that the defect held. A relaxation stops, often at its first step in the second functional, once it is predicted to gain under 4 meV more in the first or 8 meV in the second, and that gain is counted. One that runs out of steps may have up to 50 meV left. The size correction (after Kumagai and Oba) uses a static permittivity of 23 to 27 by axis, from our DFT code's perturbation theory with r²SCAN. That functional gives this crystal a direct gap of only 0.54 eV, so the permittivity is a rough one, from a coarse k-mesh that avoids the points of high symmetry. Of two sites it is on the one that is lowest at a charge of −1, by 0.01 eV in PBEsol. Its other charges were started only there, and on another site its levels may differ.", "VASP then ran HSE06 on two of the defect's structures and on the perfect cell, with the atoms held. Those are the states that were stable in r²SCAN or might become so, and the hybrid hasn't tested any other charge. The valence-band top is the perfect cell's highest level, moved by r²SCAN's step from its k-point to the true top, and the gap of 0.7 eV is HSE06's by our DFT code.", "As the Fermi level rises through the gap, the defect's charge goes from 0 to −1. (0/−1) is shallow: no deeper state of its hole was found, and a hydrogen-like model with a calculated band mass of 0.48 free-electron masses binds it by roughly 0.011 eV. No positive state was found to be stable in the gap.", "Counting from the valence-band top, the study from r²SCAN's energies, in the same gap, has (0/−1) shallow, about 0.011 eV from the valence-band top by a hydrogen-like model.", "At a charge of −1, it has 5 Si at 3.13 to 3.76 Å and 6 Ca at 3.46 to 3.81 Å, where Ca had 5 Si at 3.10 to 3.56 Å and 6 Ca at 3.54 to 3.72 Å.", "In HSE06 some of the charge is in a band at a charge of 0, so that state is left out.", "These further numbers aren't settled. A state at a charge of 0 isn't counted, since some of the charge is in a band. If it is counted, then by HSE06's own states, at 0 and −1, (0/−1) lies 0.08 eV above the valence-band top. The energy of so spread a hole depends on the cell. At its one k-point, the perfect crystal's highest filled level lies 0.12 eV below the valence-band top, and the hole gains up to 0.10 eV by exchange with itself.", "The remaining notes are on the crystal's structure and ground state.", "At its size, the gap in r²SCAN is typically 20 to 40% too narrow, by our tests, and can be under half the real one."]}, "run_times": {"this_property": ["Our DFT code, r²SCAN single point (12 atoms, 45 k-points): 7 s on 4 vCPUs (AMD EPYC).", "Our DFT code, HSE06 single point with band energies (12 atoms, 54 k-points, bands at 2 k-points): 88 s on 16 vCPUs (AMD EPYC).", "Our DFT code, r²SCAN single point with band energies (12 atoms, 72 k-points, bands at 4 k-points): 14 s on 4 vCPUs (AMD EPYC).", "Our DFT code, r²SCAN DFPT permittivity and Born charges with their ground state (12 atoms, 45 k-points): 2.3 min on 16 vCPUs (AMD EPYC).", "Our DFT code, r²SCAN DFPT Γ-point phonons with their ground state (12 atoms, 45 k-points): 6.8 min on 16 vCPUs (AMD EPYC).", "pydefect, finite-size charge corrections, 7 runs: 2 to 3 s each on 4 vCPUs (AMD EPYC), summing to 15 s.", "Its runs, timed or not, include those on the perfect crystal, and the semilocal search for the defect's structures."]}}